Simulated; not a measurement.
{"formula": "C13H17NO2S", "space_group": "P-1", "property": "band gap", "method": {"name": "HSE06, without phonons or spin–orbit coupling, but for the values that name the coupling", "program": "dft", "known_error": "In our tests on crystals of molecules or rare-gas atoms, HSE06's gap was 2 to 4.6 eV narrower than our G₀W₀'s and 3.8 narrower than one measured band gap, though 0.3 above one edge of absorption."}, "notes": ["Coordinates of k are in the reciprocal axes of the conventional cell."], "structure": {"cell": {"a": 7.101, "b": 8.842, "c": 10.703, "alpha": 100.85, "beta": 100.81, "gamma": 107.01}, "sites": [["C", "2i", 0.2006, 0.4291, 0.2177], ["C", "2i", 0.2028, 0.5776, 0.2898], ["C", "2i", 0.2224, 0.2493, 0.0128], ["C", "2i", 0.2289, 0.4109, 0.0907], ["C", "2i", 0.2313, 0.7126, 0.2361], ["C", "2i", 0.2398, 0.8745, 0.3125], ["C", "2i", 0.2592, 0.5468, 0.038], ["C", "2i", 0.259, 0.695, 0.1091], ["C", "2i", 0.2563, 0.0136, 0.5242], ["C", "2i", 0.258, 0.8655, 0.6869], ["C", "2i", 0.2579, 0.8969, 0.8298], ["C", "2i", 0.2765, 0.3227, 0.6501], ["C", "2i", 0.2832, 0.491, 0.6348], ["H", "2i", 0.0671, 0.1774, 0.953], ["H", "2i", 0.1197, 0.769, 0.6242], ["H", "2i", 0.1414, 0.2625, 0.68], ["H", "2i", 0.1447, 0.4846, 0.5659], ["H", "2i", 0.1269, 0.9313, 0.8454], ["H", "2i", 0.1803, 0.3255, 0.2607], ["H", "2i", 0.1869, 0.5928, 0.3895], ["H", "2i", 0.2687, 0.1768, 0.077], ["H", "2i", 0.2478, 0.7848, 0.8608], ["H", "2i", 0.2821, 0.8004, 0.0685], ["H", "2i", 0.2821, 0.5346, 0.9396], ["H", "2i", 0.2946, 0.5693, 0.7297], ["H", "2i", 0.3193, 0.2644, 0.9448], ["H", "2i", 0.3907, 0.8362, 0.6683], ["H", "2i", 0.4143, 0.5501, 0.6003], ["H", "2i", 0.3976, 0.9935, 0.8906], ["H", "2i", 0.4114, 0.3289, 0.7215], ["O", "2i", 0.2447, 0.9891, 0.2614], ["O", "2i", 0.2645, 0.0165, 0.6492], ["N", "2i", 0.2434, 0.8807, 0.4424], ["S", "2i", 0.2667, 0.2007, 0.49]], "relaxed_in": "r²SCAN+rVV10", "starting_structure": "a measured one from the Crystallography Open Database"}, "values": {"band_gap_eV": 4.15, "gap_type": "indirect", "valence_top_at": "zone-boundary point k = (0.5, 0, −0.5)", "conduction_bottom_at": "zone-boundary point k = (0, 0.5, 0)", "least_direct_gap_eV": 4.21, "least_direct_gap_at": "zone-boundary point k = (0, 0.5, −0.5)", "band_gap_with_spin_orbit_eV": 4.15}, "ground_state": {"method": "r²SCAN+rVV10", "program": "dft", "energy_above_hull_meV_per_atom": 155, "band_gap_eV": 3.3, "magnetic_order": "none"}, "notes_on_the_results": {"notes": ["Spin–orbit coupling doesn't change the gap in r²SCAN on this structure, and so is taken not to change HSE06's."]}, "run_times": {"this_property": ["HSE06 single point with band energies (68 atoms, 12 k-points, bands at 6 k-points): 34 s on 32 vCPUs (Intel Xeon).", "r²SCAN single point, 2 runs (68 atoms): 8 s (18 k-points) and 14 s (72 k-points) on 16 vCPUs (AMD EPYC).", "r²SCAN single point with band energies, 2 runs (68 atoms, 18 k-points): 8 s (bands at 15 k-points) and 25 s (bands at 77 k-points) on 16 vCPUs (AMD EPYC).", "r²SCAN+SOC single point with band energies (68 atoms, 18 k-points, with a search for the band edges over many further k-points): 26 s on 16 vCPUs (AMD EPYC).", "Together these used 40 vCPU-minutes.", "Of these, the runs added for a study of the band edges with spin–orbit coupling (methods run: r²SCAN, r²SCAN+SOC) used 22 vCPU-minutes.", "A calculation may also rest on runs that weren't added for it."]}}